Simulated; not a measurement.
{"formula": "Li3Zn2SbO6", "space_group": "C2/m", "property": "Bader charges", "method": {"name": "r²SCAN, with Bader's analysis of the density", "program": "our DFT code", "known_error": "In our tests on over 100 crystals, our DFT code's and VASP's mean charges of an element differed by 0.01 e in the median, and by about 0.3 e at most, in perchlorates, where our DFT code's match a calculation with all the electrons."}, "notes": ["A Bader charge is not an oxidation state: in a salt it's usually smaller, and in an alloy it also counts how the atoms share the space.", "Our own script averages the atoms' charges, and gives any maximum of the density on a bond between two like atoms of a non-metal or metalloid to those atoms.", "The values leave out spin–orbit coupling.", "The remaining notes are on the crystal's structure and ground state.", "The gap in r²SCAN is typically 20 to 30% too narrow, by our tests."], "structure": {"cell": {"a": 5.246, "b": 9.035, "c": 5.181, "beta": 110.21}, "sites": [["Li", "2a", 0, 0, 0], ["Li", "4g", 0, 0.329, 0], ["Zn", "4h", 0, 0.1664, 0.5], ["Sb", "2d", 0, 0.5, 0.5], ["O", "4i", 0.263, 0, 0.7284], ["O", "8j", 0.235, 0.3425, 0.7356]], "relaxed_in": "r²SCAN", "starting_structure": "a calculated one from the Materials Project"}, "values": {"mean_charges_e": {"Li": 0.91, "Zn": 1.32, "Sb": 2.99, "O": -1.39}, "mean_basin_volumes_Å3": {"Li": 3.1, "Zn": 8.6, "Sb": 8.7, "O": 13.3}}, "ground_state": {"method": "r²SCAN", "program": "our DFT code", "energy_above_hull_meV_per_atom": 13, "magnetic_order": "none"}, "run_times": {"this_property": ["Our DFT code, r²SCAN single point with Bader charges (12 atoms, 7×7×7 k-mesh): 18 s on 4 vCPUs (AMD EPYC)."]}}